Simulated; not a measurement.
{"formula": "PdPtS2", "space_group": "Pmmm", "property": "lattice thermal conductivity", "of": {"temperature_K": 600}, "method": {"name": "the phonons' Boltzmann equation with three-phonon, four-phonon and isotope scattering, and wave-like tunnelling between branches, on forces from r²SCAN", "program": "The DFT code, phono3py 4.13 and FourPhonon 1.3, with our own scripts for the force constants", "known_error": "In our test of r²SCAN near 300 K on 44 crystals that are bonded in three dimensions, it lay typically 13% above single crystals' measured values and 50% above polycrystals', and one in ten was off by a factor of 2."}, "notes": ["Pd and Pt are ordered here on sites with like surroundings, over which a real sample may mix them at random. The conductivity is the ordered model's. Scattering by disorder is left out, so the disordered alloy's may be several times lower, above all where it mixes unlike masses.", "The conductivity is a mean over directions, for the perfect lattice as it is at 0 K, whether or not that survives to this temperature.", "The strongest bonds set the cubic forces' share, which says little of a loosely held atom.", "The carriers' medians are weighted by the heat that each mode carries, and that of the free path needn't be the product of the other two. These medians follow whichever modes still carry the heat, so more scattering can raise them.", "Branches are counted from the lowest at each wavevector.", "The phonons' mesh has 3,971 wavevectors, and a listed mode's share of the heat is that of all its equivalent wavevectors together. The modes nearest Γ also stand for the longer waves that the mesh misses, so their shares, and those of the lowest frequencies, depend on the mesh. The four-phonon rates are sampled at random, so the lifetime and share of a mode that is scattered mostly that way can be far off.", "The grains' walls are taken to scatter every phonon. The values by axis within one grain include tunnelling.", "Wavevectors q are in the reciprocal axes of the conventional cell.", "The values leave out spin–orbit coupling.", "The remaining notes are on the crystal's structure and ground state.", "The ground state's two gaps alone don't show whether spin–orbit coupling has inverted the bands."], "caution": "Some of these results are doubtful; see the notes after them.", "structure": {"cell": {"a": 3.497, "b": 3.496, "c": 6.142}, "sites": [["Pd", "1a", 0, 0, 0], ["Pt", "1h", 0.5, 0.5, 0.5], ["S", "2s", 0.5, 0, 0.2523]], "relaxed_in": "r²SCAN", "starting_structure": "a calculated one from the Open Quantum Materials Database"}, "values": {"conductivity_W_per_m_K": 24, "conductivity_by_axis_W_per_m_K": {"a": 20, "b": 31, "c": 19}, "isotopically_pure_conductivity_W_per_m_K": 25, "conductivity_in_100_nm_grains_W_per_m_K": 13, "conductivity_by_axis_within_one_100_nm_grain_W_per_m_K": {"a": 12, "b": 17, "c": 11}, "frequency_below_which_heat_is_carried_in_100_nm_grains_cm-1": {"50%": 84, "90%": 158}, "percent_of_heat_by_the_lowest_three_branches_in_100_nm_grains": 74, "lattice_thermal_diffusivity_mm2_per_s": 11, "isochoric_heat_capacity_MJ_per_m3_K": 2.13, "heat_carriers": {"median_free_path_nm": 64, "median_speed_km_per_s": 2.7, "median_lifetime_ps": 23, "percent_of_heat_capacity_that_carries_half_the_heat": 4.1}, "frequency_below_which_heat_is_carried_cm-1": {"50%": 67, "90%": 133}, "percent_of_heat_by_frequency_cm-1": {"0 to 40": 26, "40 to 60": 18, "60 to 80": 16, "80 to 100": 14, "100 to 120": 10, "120 to 140": 7, "140 to 160": 3, "160 to 180": 2, "over 180": 4}, "percent_of_heat_by_branch": {"1": 27, "2": 31, "3": 25, "4": 7, "5": 5, "6": 2, "7 to 12": 4}, "modes_that_carry_the_most_heat": [{"branch": 3, "at": "q = (0, 1/19, 0)", "equivalent_wavevectors": 2, "frequency_cm-1": 25, "speed_km_per_s": 4.9, "lifetime_ps": 250, "percent_of_heat": 1.4}, {"branch": 3, "at": "q = (1/19, 1/19, 0)", "equivalent_wavevectors": 4, "frequency_cm-1": 28, "speed_km_per_s": 4.1, "lifetime_ps": 170, "percent_of_heat": 1.1}, {"branch": 3, "at": "q = (1/19, 1/19, 1/11)", "equivalent_wavevectors": 8, "frequency_cm-1": 38, "speed_km_per_s": 4.8, "lifetime_ps": 65, "percent_of_heat": 1.0}, {"branch": 3, "at": "q = (0, 1/19, 1/11)", "equivalent_wavevectors": 4, "frequency_cm-1": 34, "speed_km_per_s": 5.0, "lifetime_ps": 90, "percent_of_heat": 0.9}, {"branch": 3, "at": "q = (1/19, 0, 0)", "equivalent_wavevectors": 2, "frequency_cm-1": 22, "speed_km_per_s": 4.2, "lifetime_ps": 200, "percent_of_heat": 0.8}, {"branch": 2, "at": "q = (1/19, 1/19, 1/11)", "equivalent_wavevectors": 8, "frequency_cm-1": 23, "speed_km_per_s": 3.0, "lifetime_ps": 120, "percent_of_heat": 0.8}, {"branch": 3, "at": "q = (0, 0, 1/11)", "equivalent_wavevectors": 2, "frequency_cm-1": 29, "speed_km_per_s": 5.8, "lifetime_ps": 100, "percent_of_heat": 0.8}, {"branch": 3, "at": "q = (1/19, 0, 1/11)", "equivalent_wavevectors": 4, "frequency_cm-1": 34, "speed_km_per_s": 5.1, "lifetime_ps": 68, "percent_of_heat": 0.7}], "heat_capacity_weighted_anharmonic_linewidth_percent_of_frequency": 0.68, "cubic_forces_at_classical_thermal_displacements_percent_of_harmonic": 20, "four_phonon_percent_of_heat_carrying_phonons_scattering": 16, "tunnelling_percent_of_conductivity": 0}, "ground_state": {"method": "r²SCAN", "program": "dft", "energy_above_hull_meV_per_atom": 3, "magnetic_order": "none"}, "notes_on_the_results": {"notes": ["The force constants were fitted to the forces in 128 randomly displaced supercells, without the long-range forces of Born charges, which couldn't be calculated.", "The conductivity would be 22% higher without four-phonon scattering, and 5% lower in the relaxation-time approximation.", "Our own correction for the longest sound waves, which phono3py's mesh samples poorly, gives 5% of the conductivity.", "By the fitted force constants, the lowest optical mode at Γ is 111 cm⁻¹, moving the atoms mostly along a, with 49% of its kinetic energy on Pd and 44% on Pt; and the lowest mode of the waves that double the cell, at q = (0, 0, 1/2), is 26 cm⁻¹, moving the atoms mostly along b, with 78% of its kinetic energy on Pt and 22% on S. Under 40 cm⁻¹ the fit can be off by tens of cm⁻¹, and can hide a weak instability. A mode can be low because its atoms are heavy, so these shares needn't show which atom is held most loosely.", "A separate calculation of its harmonic spectrum, by frozen waves, found no imaginary mode at its own wavevectors.", "The remaining notes are on the crystal's structure and ground state.", "In r²SCAN, a gap as narrow as this crystal's is often half the real one, or less."]}, "run_times": {"this_property": ["Drawing of randomly displaced supercells: 1 s on 4 vCPUs (AMD EPYC).", "r²SCAN single point, 124 runs: from 5 s (16 atoms, 4×4×4 k-mesh) to 47 s (32 atoms, 100 k-points) on 16 vCPUs (AMD EPYC), summing to 30 min.", "r²SCAN single point, 8 runs (16 atoms): from 20 s to 29 s (both of those: 63 k-points) on 4 vCPUs (AMD EPYC), summing to 3.2 min.", "phono3py and FourPhonon, phonon Boltzmann transport with three-phonon scattering and randomly sampled four-phonon processes, after a fit of force constants to given forces (4 atoms, 3,971 three-phonon q-points): 7.9 min on 16 vCPUs (AMD EPYC).", "Together these used 10 vCPU-hours."]}}